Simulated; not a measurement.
{"formula": "Ga27As26N", "space_group": "P1", "property": "self-trapping of a carrier as a small polaron", "of": {"carrier": "hole"}, "method": {"name": "r²SCAN supercell at one k-point, searched from several distortions in PBEsol, with the carrier's self-interaction avoided by taking its energy from an orbital of the distorted, neutral cell and its forces from a run with a twentieth of it", "program": "VASP 6.6.1, with our DFT code for the permittivities", "known_error": "In 34 cases in oxides and halides, of which only three were free holes, it agreed with measurement on whether a carrier traps itself."}, "notes": ["But for a few atoms, the crystal's cell is nearly 27 copies of a smaller one. The smaller cell's bands and phonon branches are folded into this one's zone, so a gap may be direct, or a state or mode lie at Γ, only by that folding.", "Only a few of the crystal's bonds and sites were distorted, so a trap elsewhere isn't ruled out."], "values": {"trapping_energy_eV": 0.0}, "structure": {"cell": {"a": 6.882, "b": 13.181, "c": 14.335, "alpha": 67.9, "beta": 85.42, "gamma": 85.01}, "sites": [["Ga", "1a", 0, 0, 0], ["Ga", "1a", 0.0177, 0.1609, 0.4059], ["Ga", "1a", 0.0405, 0.0774, 0.6989], ["Ga", "1a", 0.1148, 0.2237, 0.1156], ["Ga", "1a", 0.1475, 0.2975, 0.8168], ["Ga", "1a", 0.1812, 0.3713, 0.5194], ["Ga", "1a", 0.2198, 0.4449, 0.2231], ["Ga", "1a", 0.2599, 0.5225, 0.9256], ["Ga", "1a", 0.2938, 0.5942, 0.6295], ["Ga", "1a", 0.3386, 0.6636, 0.334], ["Ga", "1a", 0.3704, 0.7435, 0.0373], ["Ga", "1a", 0.4067, 0.8224, 0.7366], ["Ga", "1a", 0.4372, 0.8952, 0.4421], ["Ga", "1a", 0.482, 0.9686, 0.1477], ["Ga", "1a", 0.5194, 0.041, 0.8449], ["Ga", "1a", 0.573, 0.1292, 0.5289], ["Ga", "1a", 0.605, 0.1901, 0.2831], ["Ga", "1a", 0.6293, 0.2587, 0.9705], ["Ga", "1a", 0.6667, 0.3339, 0.6692], ["Ga", "1a", 0.7044, 0.3786, 0.3759], ["Ga", "1a", 0.7416, 0.4822, 0.0754], ["Ga", "1a", 0.7755, 0.5571, 0.7779], ["Ga", "1a", 0.8087, 0.6281, 0.4793], ["Ga", "1a", 0.8485, 0.6998, 0.1887], ["Ga", "1a", 0.8888, 0.7797, 0.8882], ["Ga", "1a", 0.9213, 0.8525, 0.5898], ["Ga", "1a", 0.9612, 0.9253, 0.2972], ["As", "1a", 0.0252, 0.804, 0.0298], ["As", "1a", 0.0615, 0.8817, 0.7291], ["As", "1a", 0.0897, 0.9627, 0.4333], ["As", "1a", 0.1371, 0.0294, 0.1391], ["As", "1a", 0.1745, 0.1032, 0.8408], ["As", "1a", 0.2103, 0.1797, 0.5378], ["As", "1a", 0.2466, 0.2488, 0.259], ["As", "1a", 0.2868, 0.3262, 0.9562], ["As", "1a", 0.3226, 0.3991, 0.6586], ["As", "1a", 0.368, 0.4664, 0.363], ["As", "1a", 0.3983, 0.5482, 0.066], ["As", "1a", 0.4342, 0.6257, 0.7666], ["As", "1a", 0.4671, 0.6983, 0.4716], ["As", "1a", 0.5096, 0.7718, 0.1768], ["As", "1a", 0.5456, 0.8452, 0.8783], ["As", "1a", 0.5833, 0.927, 0.577], ["As", "1a", 0.6216, 0.9983, 0.2883], ["As", "1a", 0.6572, 0.0671, 0.9875], ["As", "1a", 0.6947, 0.1435, 0.6832], ["As", "1a", 0.7669, 0.2855, 0.1136], ["As", "1a", 0.8032, 0.3612, 0.8104], ["As", "1a", 0.836, 0.4308, 0.5079], ["As", "1a", 0.8742, 0.5021, 0.2193], ["As", "1a", 0.9155, 0.5848, 0.917], ["As", "1a", 0.9494, 0.6567, 0.6188], ["As", "1a", 0.9932, 0.7295, 0.3248], ["N", "1a", 0.7264, 0.2146, 0.3984]], "relaxed_in": "r²SCAN", "starting_structure": "a calculated one from the Open Quantum Materials Database"}, "ground_state": {"method": "r²SCAN", "program": "our DFT code", "energy_above_hull_meV_per_atom": 28, "magnetic_order": "none"}, "notes_on_the_results": {"notes": ["The supercell has 108 atoms, and its images lie 13.8 Å apart. In that cell, at one mean-value k-point, away from Γ, VASP relaxed four starting distortions with PBEsol, in which none bound the hole, and then the likeliest of them with r²SCAN. In r²SCAN, at that k-point, the undistorted cell's highest filled orbital is 70% on As and 29% on Ga, counting only what lies within spheres about the atoms.", "No self-trapped hole was found. From the likeliest starting structure it spread too far to count as localised in both functionals, even when the forces that it exerts on the atoms were artificially increased. So the trapping energy is given as 0. A large polaron, wider than the cell, isn't ruled out.", "A starting distortion around a single atom was calculated for As, Ga and N. A lower state may have been missed, since the starting structures covered two of the 26 sites of As and one of the 27 sites of Ga.", "The remaining notes are on the crystal's structure and ground state.", "At its size, the gap in r²SCAN is typically 20 to 40% too narrow, by our tests, and can be under half the real one."]}, "run_times": {"this_property": ["Our DFT code, r²SCAN single point (54 atoms, 12 k-points): 3.2 min on 4 vCPUs (Intel Xeon Platinum 8375C).", "Our DFT code, r²SCAN DFPT Γ-point phonons, permittivity and Born charges with their ground state (54 atoms, 36 k-points, further k-points of its own for the field's response): 2.4 h on 16 vCPUs (AMD EPYC)."]}}